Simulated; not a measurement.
{"formula": "Sr2HgAsP", "space_group": "Cmc2_1", "property": "spin–orbit splittings at the band edges", "method": {"name": "r²SCAN with spin–orbit coupling", "program": "dft", "known_error": "In our tests on 11 semiconductors with no atom heavier than tellurium, r²SCAN's split-off energies were typically 5% under the measured ones (in Carrier and Wei, arXiv:cond-mat/0403409), while its gaps are usually too narrow, and its spin splittings have had only one test against measurement (Sakano et al., arXiv:1205.3005)."}, "notes": ["The bands, and so the gap, were made self-consistent with spin–orbit coupling, with no atom moved.", "Coordinates of k are in the reciprocal axes of the conventional cell.", "The remaining notes are on the crystal's structure and ground state.", "Without spin–orbit coupling, a narrow gap in r²SCAN+rVV10 of a compound of Sb, Te, Hg or Tl can be too wide as well as too narrow."], "structure": {"cell": {"a": 4.379, "b": 16.557, "c": 7.584}, "sites": [["Sr", "4a", 0, 0.0347, 0], ["Sr", "4a", 0, 0.207, 0.3564], ["Hg", "4a", 0, 0.4016, 0.161], ["As", "4a", 0, 0.4331, 0.7929], ["P", "4a", 0, 0.1745, 0.7515]], "relaxed_in": "r²SCAN+rVV10", "starting_structure": "a calculated one from the Open Quantum Materials Database"}, "values": {"r²SCAN_gap_without_the_coupling_eV": 0.55, "r²SCAN_gap_with_the_coupling_eV": 0.55, "valence_top_at": "near k = (0, 0.01, 0)", "conduction_bottom_at": "near k = (0, 0.01, 0)", "valence_split_off_energy_eV": 0.15, "valence_spin_splitting_meV": 2, "valence_spin_splitting_coefficient_α_eV_Å": 0.23, "conduction_spin_splitting_meV": 3, "conduction_spin_splitting_coefficient_α_eV_Å": 0.3}, "ground_state": {"method": "r²SCAN+rVV10", "program": "dft", "energy_above_hull_meV_per_atom": 0, "magnetic_order": "none"}, "notes_on_the_results": {"notes": ["Without the coupling, the valence edge at Γ has three levels within 254 meV. With it, the second pair of levels there lies 185 meV lower than the first, and the third 313 meV lower. That fits one threefold level which the crystal field has split, with a split-off energy of 149 meV, though the levels' orbitals weren't examined.", "Without the coupling, the conduction edge isn't a threefold level that lies clear of the other bands, so it gets no split-off energy.", "Spins at the valence edge: the band's two branches lie 2.4 meV apart. The edge lies 0.006 Å⁻¹ from Γ, where time reversal makes them meet, and under 1 meV higher than the band there. Near Γ they part by 2αk, with a linear coefficient α of 0.23 eV Å along [1 0 0], 0.10 along [0 1 0], and next to nothing at right angles to both. The spins circle round the point at right angles to k, in Rashba's pattern. Their component along any one axis makes up at most 85% of their squared length, with each direction of k weighted by its splitting squared. Rashba's pattern makes up 86% of the spins' squared length, with the same weights.", "Spins at the conduction edge: the band's two branches lie 3.3 meV apart. The edge lies 0.006 Å⁻¹ from Γ, where time reversal makes them meet, and under 1 meV lower than the band there. Near Γ they part by 2αk, with a linear coefficient α of 0.30 eV Å along [1 0 0], 0.16 along [0 1 0], and next to nothing at right angles to both. The spins circle round the point at right angles to k, in Rashba's pattern. Their component along any one axis makes up at most 78% of their squared length, with each direction of k weighted by its splitting squared. Rashba's pattern makes up 91% of the spins' squared length, with the same weights."]}, "run_times": {"this_property": ["r²SCAN single point, 2 runs (10 atoms): 15 s (40 k-points) and 31 s (160 k-points) on 4 vCPUs (Intel Xeon).", "r²SCAN single point with band energies (10 atoms, 80 k-points, bands at 83 k-points): 9 s on 16 vCPUs (AMD EPYC).", "r²SCAN single point with band energies (10 atoms, 80 k-points, bands at 4 k-points): 22 s on 4 vCPUs (Intel Xeon).", "r²SCAN+SOC single point with band energies (10 atoms, 48 k-points, with a search for the band edges over many further k-points): 28 s on 16 vCPUs (AMD EPYC).", "Together these used 14 vCPU-minutes."]}}